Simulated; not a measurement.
{"formula": "CaLa2PtO6", "space_group": "P2_1/c", "property": "Seebeck coefficient against doping and temperature", "of": {"carriers": "holes"}, "method": {"name": "Boltzmann equation at a constant relaxation time, on r²SCAN's bands with spin–orbit coupling", "program": "The DFT code and BoltzTraP2 26.3.1", "known_error": "In our only tests with gaps over 1 eV in r²SCAN, on three oxides and TiCoSb, whose gaps reach 2.2 eV, it fell short of all 14 measured coefficients, typically by a third. Our checks add no k-points between the lines that a note describes, so a value can occasionally be off by several times what they show, above all where many bands cross near an edge, as in a supercell."}, "notes": ["Each mass is that of one parabolic band with as many holes and the same conductivity or Seebeck coefficient.", "The values without an axis are for grains of all orientations side by side. In so low a symmetry the axes are the conductivity's principal ones, which are found anew at each doping and temperature.", "While one sign of carrier conducts, the coefficient depends on how the relaxation time changes with energy, and not on its length. The second set of values has scattering in proportion to the density of states, which in doped crystals missed measurements by more, nearly always falling short, and sometimes had the wrong sign.", "Doping only moves the Fermi level in the static crystal's bands, which is crude at 10²¹ per cm³. Phonon drag and polarons are left out, and whether the crystal can be so doped or so heated isn't calculated.", "The remaining notes are on the crystal's structure and ground state.", "In our tests on compounds of Rh, Ir, Pd, Pt or Au with oxygen or a halogen, the gap in r²SCAN was typically 30 to 50% narrower than HSE06's, which may itself be too wide."], "caution": "Some of these results are doubtful; see the notes after them.", "values": {"net_doping_per_cm3": [1e+18, 1e+19, 1e+20, 1e+21], "seebeck_coefficient_microvolt_per_K": {"300 K": [721, 523, 326, 144], "600 K": [797, 599, 400, 205], "900 K": [822, 624, 425, 226]}, "seebeck_coefficient_with_scattering_by_density_of_states_microvolt_per_K": {"300 K": [648, 450, 255, 82], "600 K": [764, 566, 369, 184], "900 K": [819, 621, 423, 230]}, "seebeck_coefficient_by_axis_microvolt_per_K": {"best conducting": {"300 K": [733, 535, 338, 152], "600 K": [798, 599, 401, 203], "900 K": [820, 622, 423, 223]}, "second": {"300 K": [723, 525, 329, 158], "600 K": [814, 616, 418, 224], "900 K": [835, 637, 438, 238]}, "third": {"300 K": [701, 503, 306, 115], "600 K": [771, 572, 374, 177], "900 K": [804, 605, 407, 208]}}, "conductivity_over_relaxation_time_1e18_per_ohm_m_s": {"300 K": [0.0038, 0.037, 0.36, 2.9], "600 K": [0.0021, 0.021, 0.2, 1.8], "900 K": [0.0015, 0.015, 0.15, 1.4]}, "conductivity_over_relaxation_time_by_axis_1e18_per_ohm_m_s": {"best conducting": {"300 K": [0.0047, 0.047, 0.46, 3.9], "600 K": [0.0027, 0.027, 0.27, 2.4], "900 K": [0.0019, 0.019, 0.19, 1.8]}, "second": {"300 K": [0.0034, 0.034, 0.33, 2.6], "600 K": [0.0021, 0.021, 0.21, 1.9], "900 K": [0.0016, 0.016, 0.16, 1.5]}, "third": {"300 K": [0.0032, 0.032, 0.31, 2.2], "600 K": [0.0014, 0.014, 0.14, 1.2], "900 K": [0.00092, 0.0092, 0.091, 0.81]}}, "fermi_level_below_the_valence_band_top_eV": {"300 K": [-0.16, -0.1, -0.04, 0.03], "600 K": [-0.38, -0.26, -0.14, -0.02], "900 K": [-0.62, -0.44, -0.26, -0.08]}, "conductivity_mass_in_electron_masses": {"300 K": [7.5, 7.5, 7.7, 9.7], "600 K": [14, 14, 14, 15], "900 K": [19, 19, 19, 21]}, "seebeck_mass_in_electron_masses": {"300 K": [5.8, 5.8, 5.8, 5.8], "600 K": [5.2, 5.2, 5.2, 5.0], "900 K": [4.3, 4.2, 4.2, 4.0]}, "highest_power_factor_over_relaxation_time_1e10_W_per_m_K2_s": {"300 K": 6.3, "600 K": 7.7, "900 K": 6.9}, "doping_at_that_power_factor_per_cm3": {"300 K": 6e+20, "600 K": 1e+21, "900 K": 1e+21}, "seebeck_coefficient_at_that_power_factor_microvolt_per_K": {"300 K": 178, "600 K": 205, "900 K": 226}, "gap_of_these_bands_eV": 2.65}, "structure": {"cell": {"a": 5.689, "b": 5.939, "c": 9.909, "beta": 124.52}, "sites": [["Ca", "2a", 0, 0, 0], ["La", "4e", 0.266, 0.0572, 0.7491], ["Pt", "2d", 0.5, 0, 0.5], ["O", "4e", 0.1575, 0.0417, 0.2663], ["O", "4e", 0.2646, 0.6872, 0.0532], ["O", "4e", 0.3801, 0.2154, 0.0605]], "relaxed_in": "r²SCAN", "starting_structure": "a calculated one from the Alexandria database"}, "ground_state": {"method": "r²SCAN", "program": "dft", "energy_above_hull_meV_per_atom": 0, "magnetic_order": "none"}, "notes_on_the_results": {"notes": ["The holes are so heavy that they may hop rather than move in bands, which the calculation assumes.", "The bands have a gap of 2.65 eV, against a gap of 2.75 eV without spin–orbit coupling. r²SCAN puts empty f bands too low and filled ones too high, so these results would be unreliable if the narrow f bands of La lay near a band edge, which this calculation doesn't tell.", "Within 0.3 eV of their top, the valence bands have maxima at the zone-boundary point k = (0.5, 0.5, −0.5) (one valley), at the zone-boundary point k = (0.5, 0, 0) (one valley, 0.01 eV lower) and at the zone-boundary point k = (0, 0.5, 0.5) (one valley, 0.10 eV lower). Here k is in the reciprocal axes of the conventional cell. Valleys with a barrier of under 15 meV between them count as one. Where two bands cross, the interpolation can make the crossing look like a valley.", "The sums count the calculated bands' states within 1.2 eV of the band edges, with BoltzTraP2's limit on the Fermi function's argument (fd._FD_XMAX) set to 60. For the second set, our script finds the mean squared velocity at each energy in bins of 0.005 meV, on up to eight randomly shifted k-meshes.", "BoltzTraP2 interpolated the bands from 605 k-points that symmetry leaves distinct, and misses further points near the edges by about 1 meV. The crystal's lattice planes lie up to 8.2 Å apart, so each k-point near a band edge was put on a line of 12 across the zone, at right angles to those planes. As a check, the sums were repeated with lines of half as many, and with a Fourier series that is smoother from one line to the next, each time with other random shifts. That changes the given tables of Seebeck coefficients and conductivities by 1% or less, with a coefficient's size taken as at least 86 μV/K and at most 500.", "The highest power factor is sought among the dopings of 10¹⁷ to 10²¹ per cm³ that give the coefficient the carriers' own sign, and leave the Fermi level within 0.5 eV of the gap. At 600 and 900 K it is still rising at one of those limits."]}, "run_times": {"this_property": ["r²SCAN+SOC single point with band energies, 2 runs (20 atoms, 36 k-points): 26 s (bands at 48 k-points) and 4.2 min (bands at 182 k-points) on 16 vCPUs.", "r²SCAN+SOC single point with band energies, 2 runs (20 atoms, 36 k-points): 97 s (bands at 207 k-points) and 3.5 min (bands at 206 k-points) on 16 vCPUs (Intel Xeon).", "BoltzTraP2, band interpolation and Boltzmann transport, 3 runs (20 atoms, 10 bands): from 23 s to 29 s (both of those: 605 irreducible k-points) on 4 vCPUs (AMD EPYC), summing to 78 s.", "BoltzTraP2, band interpolation and search for valleys (20 atoms, 10 bands, 198 irreducible k-points): 2 s on 4 vCPUs (AMD EPYC).", "Together these used 2.7 vCPU-hours."]}}